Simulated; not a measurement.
{"formula": "CaAg2Zn10", "space_group": "Fmmm", "property": "orbital make-up of the electronic states", "method": {"name": "r²SCAN, with Löwdin's projections of the states", "program": "our DFT code", "known_error": "In our tests on 61 crystals, our DFT code and VASP agreed within 0.05 eV on a centre and 1 point on a share nine times in ten, but another choice of orbitals often changes a share by 10 to 60% of itself, and typically moves a centre by 0.1 eV, or by 0.3 for an early metal's d and 0.7 for a metal's p."}, "notes": ["Our DFT code projects the states on free atoms' orbitals, made orthogonal by Löwdin's method, and our own script averages over energy, so counts and shares are approximate.", "A shell's centre is the mean energy of the middle 80% of its filled states, over all its element's atoms, and its marks are the means around their 10% and 90% points. Its count includes its share of the bonds, so a formally empty shell has one too.", "In our tests against measurement (in arXiv:1505.05245 and arXiv:2007.11150), r²SCAN put the d states of Zn and Cd 1.6 to 3.2 eV too high.", "Energies are from the Fermi level, and states are counted down to −12 eV, or −17 for Zn 3d. A shell may have gaps between its marks, so its centre is a mean and needn't be a level. Weight in a distant band can pull a mark far out, and the centre too.", "Densities of states are of both spins, and are converged to about 5%, except beside narrow peaks and in dips. Those at the Fermi level are averaged over about 0.1 eV, so beside a steep edge they take in its tail.", "The empty d shell of Ca is projected on for the shares, and not for the counts.", "The d shell of Ca is wide enough to take in part of the neighbours' states, so its weight at the Fermi level can be too high."], "caution": "Some of these results are doubtful; see the notes after them.", "values": {"filled_shells": {"Ag 4d": {"electrons_per_atom": 9.9, "centre_eV": -5.51, "lower_mark_eV": -7.1, "upper_mark_eV": -4.3}, "Zn 3d": {"electrons_per_atom": 10.0, "centre_eV": -7.65, "lower_mark_eV": -8.3, "upper_mark_eV": -7.1}}, "states_at_the_fermi_level_per_eV_per_atom": 0.35, "mean_states_per_eV_per_atom_in_ranges_from_the_fermi_level": {"−1.5 to 0 eV": 0.32, "−0.3 to 0 eV": 0.32, "0 to 0.3 eV": 0.35, "0 to 1.5 eV": 0.25}, "shares_at_the_fermi_level_percent": {"Ca 3d": 21, "Ag 4d": 2, "Zn 3d": 2, "the rest": 76}, "states_at_the_fermi_level_per_eV_per_atom_of_its_element": {"Ca 3d": 0.95, "Ag 4d": 0.048, "Zn 3d": 0.007}}, "structure": {"cell": {"a": 5.347, "b": 12.555, "c": 12.553}, "sites": [["Ca", "4a", 0, 0, 0], ["Ag", "8e", 0.25, 0.25, 0], ["Zn", "8d", 0.25, 0, 0.25], ["Zn", "16m", 0, 0.1074, 0.3874], ["Zn", "16m", 0, 0.1759, 0.1804]], "relaxed_in": "r²SCAN", "starting_structure": "a calculated one from the Alexandria database"}, "ground_state": {"method": "r²SCAN", "program": "our DFT code", "energy_above_hull_meV_per_atom": 72, "magnetic_order": "none"}, "notes_on_the_results": {"notes": ["Within 1.5 eV of the Fermi level the density of states, per eV and atom and averaged over about 0.1 eV, is highest (0.36) at −0.65 eV. Within 1.5 eV of the Fermi level it is lowest (0.19) at +0.85 eV.", "The rest of the states lies in shells that aren't named, such as most elements' outer s, or in no orbital, as between the atoms. At the Fermi level it is so large that the named shells are a poor description. Most metals' empty p shells aren't projected on, so their neighbours' counts and shares take in part of that weight."]}, "run_times": {"this_property": ["Our DFT code, r²SCAN single point with density of states, 2 runs (13 atoms, 8×8×8 k-mesh, 14×14×14 k-mesh for the density of states): 71 s to 2.0 min each on 16 vCPUs (Intel Xeon).", "Of these, the runs added for the analysis of the shells (methods run: r²SCAN) used 19 vCPU-minutes.", "Of these, the runs added for the analysis of the Fermi level (methods run: r²SCAN) used 32 vCPU-minutes.", "A calculation may also rest on runs that weren't added for it."]}}